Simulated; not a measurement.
{"formula": "Al3AsTe3", "space_group": "Cm", "property": "band gap under pressure", "method": {"name": "r²SCAN+rVV10, from cells of slightly less and more volume with the shape and atoms relaxed, at 0 K", "program": "dft", "known_error": "In our tests of r²SCAN on nine mostly stiff crystals without moments, the gap's dE/d ln V was on average 1.0 eV from the measured one and its dE/dP 7 meV per GPa, though a soft crystal's error per GPa can be many times that."}, "notes": ["The slopes leave out spin–orbit coupling, which can change them.", "The remaining notes are on the crystal's structure and ground state.", "Without spin–orbit coupling, a narrow gap in r²SCAN+rVV10 of a compound of Sb, Te, Hg or Tl can be too wide as well as too narrow."], "caution": "Some of these results are doubtful; see the notes after them.", "values": {"gap_slope_with_pressure_meV_per_GPa": -2.5, "gap_slope_with_log_volume_eV": 0.11, "least_direct_gap_slope_with_log_volume_eV": null, "hydrostatic_bulk_modulus_GPa": 43.5}, "structure": {"cell": {"a": 13.712, "b": 4.106, "c": 7.215, "beta": 99.01}, "sites": [["Al", "2a", 0, 0, 0], ["Al", "2a", 0.2459, 0, 0.7811], ["Al", "2a", 0.4973, 0, 0.5325], ["As", "2a", 0.4299, 0, 0.8302], ["Te", "2a", 0.1869, 0, 0.0964], ["Te", "2a", 0.6904, 0, 0.554], ["Te", "2a", 0.9228, 0, 0.3243]], "relaxed_in": "r²SCAN+rVV10", "starting_structure": "a guess, made by putting other elements into a known structure and scaling its cell"}, "ground_state": {"method": "r²SCAN+rVV10", "program": "dft", "energy_above_hull_meV_per_atom": 23, "band_gap_eV": 0.85, "band_gap_with_spin_orbit_eV": 0.8, "magnetic_order": "none"}, "notes_on_the_results": {"notes": ["With 2% less and more volume (steps of 0.02 in ln V), and the shape and atoms relaxed, the pressure changes by +0.91 and −0.83 GPa, which is a bulk modulus of 43.5 GPa. Each 1% of volume changes a by 0.33%, b by 0.31% and c by 0.35%, and the angles too.", "The r²SCAN+rVV10 gap changes by −5 meV when squeezed and by −1 meV when stretched, so dE/d ln V is 0.11 eV and dE/dP is −2.5 meV per GPa. The two sides differ, so that slope is rough.", "The least direct gap changes by −25 meV when squeezed and by −33 meV when stretched. Those make no single slope. The squeezed side alone gives a dE/d ln V of 1.26 eV and the stretched side −1.66, and neither counts as a result.", "A slope of under 1 eV in the volume is within the method's error, so even its sign is unsure.", "The remaining notes are on the crystal's structure and ground state.", "Another structure of this formula, one built by analogy in space group Pmn2_1, lies 7 meV per atom below the crystal."]}, "run_times": {"this_property": ["r²SCAN+rVV10 relaxation in a fixed cell, 7 runs (7 atoms, 200 k-points): from 14 s (3 steps) to 27 s (5 steps) on 16 vCPUs (AMD EPYC), summing to 2.3 min.", "r²SCAN+rVV10 single point with band energies, 3 runs (7 atoms, bands at 54 k-points): from 18 s (120 k-points) to 21 s (128 k-points) on 4 vCPUs (AMD EPYC), summing to 59 s.", "Together these used 41 vCPU-minutes."]}}